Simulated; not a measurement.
{"case": "Al in place of Ge or Si at the interface of Ge on Si(111)", "method": "The results below are calculated by density functional theory, and not measured. Each follows the name of its functional. The learned potential PET-MAD relaxed 172 starting structures. From its lowest and displacements of the best, r²SCAN in our DFT code (PAW, 500 eV, Gaussian smearing of 0.1 eV) relaxed 20 to 0.02 eV/Å on a shifted 3×3 k-mesh, and gave the listed sites' values on 9×9. The cell keeps the clean superlattice's size. HSE06, also in our DFT code, ran on the whole cell at r²SCAN's structures. Its value is its difference from r²SCAN on 3×3, added to r²SCAN's. Taking that on 2×2 instead moves the energies and shifts that are given by up to 0.01 eV. Band edges are the bulk crystal's in the same functional, placed in the cell by the potential at its atoms. A site has spin only where a moment is given. Nothing has spin–orbit coupling.", "check_against_measurements": "Eight partition energies, of B, P and As between Si or Ge and SiGe and of Be and Zn at junctions on GaAs and InP, were compared with values worked out from measured concentrations, after scaling to the measured alloy where that differed. r²SCAN had the preferred side right in all eight and missed them by 0.05 eV (root mean square), and HSE06 by 0.07 eV, against 0.12 eV for guessing no preference. Arsenic was tested only against Ge, and the values on Si are means over two ordered alloys, of which that with 25% Ge gave P no preference. No measurement tested the segregation energies to the interface itself, the shifts, the offsets, any interstitial, any other dopant or host, or any other sort of junction.", "numerical_checks": "In 13 cases at such junctions, r²SCAN single points in VASP came within 0.02 eV of our DFT code's for one segregation energy each and any shift, and a finer k-mesh moved those by up to 0.02 eV. A longer search found no lower site for that energy. In eight more, with Li, Na, Cu, Br, Tl, Pb, Sc and Cd, r²SCAN in VASP came within 0.03 eV.", "limits": "This is one ordered interface at 0 K, with one dopant atom in each cell. It has no steps, dislocations, vacancies, clusters or second phases, which can dominate a real sample, and nothing tests whether so much of the dopant would dissolve.", "interface": "Calculated figures here are r²SCAN's, unless another method is named. The cell is a coherent (111) superlattice of 28 Å of Si and 30 Å of Ge, in the diamond structure, at r²SCAN's lattice constant of Si (a = 5.444 Å). The Ge is compressed by 4.1% in the plane. The interfaces lie between bilayers. In r²SCAN the clean cell has a gap of only 0.11 eV on a k-mesh through Γ, so a small shift of the bands can move charge between the layers. The atoms and the period were relaxed in r²SCAN from the ideal lattice's sites. No intermixed or stepped interface was tried, and there are no dislocations.", "definitions": "The segregation energy is that of the cell with Al on the lowest site found at the interface, less that with it on the lowest found in one side's interior, both in place of Ge or Si. It is negative where the dopant prefers the interface, which reaches from about 4.5 Å under the boundary to 3.3 Å over it. The boundary is the height at which Si, below, meets Ge. The energies in sites count from that lowest site at the interface. Every cell is neutral and has one dopant, so in an interior too the dopants form a sheet. Its carriers can pass to the other side, 1 to 2 nm away, so that reference isn't a bulk crystal's at a set Fermi level. The shift is the rise that the dopant gives to the bands of Ge against those of Si, from the electrostatic potential at each side's deep atoms, followed along its slope to the boundary. Only one of the cell's two interfaces is doped. An offset is the edge of Ge less that of Si. Al was also tried as an interstitial, with DFT only where the potential put that near the lowest. Sites that replace different atoms are compared at the chemical potentials that the crystals Si and Ge set.", "warnings": ["There is no value at a lower density, so how far the results are from a lone dopant's is untested."], "dopant_density_in_1e14_per_cm2": 1.95, "segregation_energy_eV": {"from the interior of Si": {"r2SCAN": -0.6, "HSE06": -0.6}, "from the interior of Ge": {"r2SCAN": 0.07, "HSE06": 0.08}}, "band_offset_shift_eV": {"r2SCAN": null, "HSE06": null}, "lowest_site_at_the_interface": {"relaxed_in": "r2SCAN", "place": "the second atomic layer of Ge", "sort": "in place of Ge", "height_over_the_boundary_A": 2.1, "neighbours": "4 Ge at 2.39 to 2.43 Å", "replaces_atom": 77}, "partition_energy_eV": {"inside Ge less inside Si": {"r2SCAN": -0.68, "HSE06": -0.68}}, "band_offsets_eV": {"r2SCAN": {"clean": {"valence": 0.84, "conduction": 0.27}}, "HSE06": {"clean": {"valence": 0.95, "conduction": 0.35}}}, "sites": [{"relaxed_in": "r2SCAN", "place": "the interior of Si", "sort": "in place of Si", "height_over_the_boundary_A": -14.6, "neighbours": "4 Si at 2.40 to 2.43 Å", "replaces_atom": 33, "counts_as_the_interface": false, "energy_eV": {"r2SCAN": 0.6, "HSE06": 0.6}}, {"relaxed_in": "r2SCAN", "place": "the sixth atomic layer of Si", "sort": "in place of Si", "height_over_the_boundary_A": -8.3, "neighbours": "4 Si at 2.39 to 2.42 Å", "replaces_atom": 49, "counts_as_the_interface": false, "energy_eV": {"r2SCAN": 0.59}}, {"relaxed_in": "r2SCAN", "place": "the third atomic layer of Si", "sort": "in place of Si", "height_over_the_boundary_A": -4.3, "neighbours": "4 Si at 2.39 to 2.42 Å", "replaces_atom": 61, "counts_as_the_interface": true, "energy_eV": {"r2SCAN": 0.53}, "band_offset_shift_eV": {"r2SCAN": null}}, {"relaxed_in": "r2SCAN", "place": "the second atomic layer of Si", "sort": "in place of Si", "height_over_the_boundary_A": -2.0, "neighbours": "4 Si at 2.39 to 2.42 Å", "replaces_atom": 65, "counts_as_the_interface": true, "energy_eV": {"r2SCAN": 0.45}, "band_offset_shift_eV": {"r2SCAN": null}}, {"relaxed_in": "r2SCAN", "place": "the first atomic layer of Si", "sort": "in place of Si", "height_over_the_boundary_A": -1.2, "neighbours": "3 Si at 2.38 to 2.41 Å and 1 Ge at 2.44 Å", "replaces_atom": 69, "counts_as_the_interface": true, "energy_eV": {"r2SCAN": 0.32}, "band_offset_shift_eV": {"r2SCAN": null}}, {"relaxed_in": "r2SCAN", "place": "the first atomic layer of Ge", "sort": "in place of Ge", "height_over_the_boundary_A": 1.1, "neighbours": "3 Ge at 2.40 to 2.41 Å and 1 Si at 2.41 Å", "replaces_atom": 73, "counts_as_the_interface": true, "energy_eV": {"r2SCAN": 0.1, "HSE06": 0.09}, "band_offset_shift_eV": {"r2SCAN": null, "HSE06": null}}, {"relaxed_in": "r2SCAN", "place": "the second atomic layer of Ge", "sort": "in place of Ge", "height_over_the_boundary_A": 2.1, "neighbours": "4 Ge at 2.39 to 2.43 Å", "replaces_atom": 77, "counts_as_the_interface": true, "energy_eV": {"r2SCAN": 0.0, "HSE06": 0.0}, "band_offset_shift_eV": {"r2SCAN": null, "HSE06": null}}, {"relaxed_in": "r2SCAN", "place": "the interior of Ge", "sort": "in place of Ge", "height_over_the_boundary_A": 14.4, "neighbours": "4 Ge at 2.38 to 2.43 Å", "replaces_atom": 105, "counts_as_the_interface": false, "energy_eV": {"r2SCAN": -0.07, "HSE06": -0.08}}], "change_in_an_electrons_potential_energy": {"about": "In r²SCAN, with the dopant on that lowest site: the median over the other atoms in slices of 4 Å, against the deep atoms of Si.", "height_over_the_boundary_A": [-27, -22, -17, -14, -10, -6, -2, 2, 6, 10, 14, 18, 22, 26, 29], "eV": [-0.16, -0.11, -0.05, 0.0, 0.05, 0.15, 0.21, 0.14, 0.07, -0.08, -0.17, -0.21, -0.22, -0.21, -0.19]}, "why_null": ["For r²SCAN's shift, HSE06's shift and a shift in sites: the doped cell has a partly filled band or bent bands, so that the shift depends on where it's read."], "structures": {"about": "Cartesian positions in Å, both relaxed in r²SCAN. The doped one has the lowest site at the interface, and began from PET-MAD's relaxed structure. Atoms count from 1.", "cell": [[7.6995, 0.0, 0.0], [-3.8497, 6.668, 0.0], [0.0, 0.0, 58.1917]], "boundary_z": 27.82, "clean": ["Si 0.001 -0.001 0.702", "Si -1.924 3.333 0.703", "Si 3.851 0.000 0.702", "Si 1.926 3.333 0.702", "Si 0.001 2.222 1.483", "Si -1.924 5.556 1.483", "Si 3.851 2.222 1.483", "Si 1.926 5.556 1.483", "Si 0.001 2.222 3.841", "Si -1.924 5.556 3.841", "Si 3.850 2.222 3.841", "Si 1.925 5.556 3.841", "Si 1.926 1.111 4.627", "Si 0.001 4.445 4.627", "Si 5.775 1.111 4.627", "Si 3.850 4.445 4.627", "Si 1.925 1.111 6.984", "Si 0.000 4.445 6.984", "Si 5.774 1.111 6.983", "Si 3.850 4.445 6.983", "Si 0.000 0.000 7.769", "Si -1.925 3.334 7.769", "Si 3.850 0.000 7.769", "Si 1.925 3.334 7.769", "Si -0.001 0.000 10.125", "Si -1.926 3.334 10.125", "Si 3.849 0.000 10.125", "Si 1.924 3.334 10.125", "Si 0.000 2.223 10.910", "Si -1.925 5.557 10.911", "Si 3.849 2.223 10.911", "Si 1.924 5.557 10.911", "Si -0.001 2.223 13.267", "Si -1.926 5.557 13.267", "Si 3.848 2.223 13.267", "Si 1.924 5.557 13.267", "Si 1.924 1.112 14.052", "Si -0.001 4.446 14.052", "Si 5.774 1.112 14.052", "Si 3.849 4.446 14.052", "Si 1.923 1.112 16.409", "Si -0.002 4.446 16.409", "Si 5.773 1.112 16.409", "Si 3.848 4.446 16.409", "Si -0.001 0.001 17.194", "Si -1.926 3.335 17.194", "Si 3.848 0.001 17.194", "Si 1.923 3.335 17.194", "Si -0.002 0.001 19.551", "Si -1.927 3.335 19.551", "Si 3.848 0.001 19.551", "Si 1.923 3.335 19.551", "Si -0.002 2.224 20.336", "Si -1.927 5.558 20.336", "Si 3.848 2.224 20.336", "Si 1.923 5.558 20.336", "Si -0.003 2.224 22.693", "Si -1.928 5.558 22.693", "Si 3.847 2.224 22.693", "Si 1.922 5.558 22.693", "Si 1.922 1.113 23.478", "Si -0.002 4.447 23.478", "Si 5.772 1.113 23.478", "Si 3.847 4.447 23.478", "Si 1.922 1.113 25.837", "Si -0.003 4.447 25.837", "Si 5.772 1.113 25.837", "Si 3.847 4.447 25.837", "Si -0.003 0.001 26.617", "Si -1.927 3.335 26.617", "Si 3.847 0.002 26.617", "Si 1.922 3.335 26.617", "Ge -0.003 0.001 29.015", "Ge -1.927 3.336 29.015", "Ge 3.847 0.002 29.015", "Ge 1.922 3.335 29.015", "Ge -0.002 2.224 29.899", "Ge -1.927 5.558 29.899", "Ge 3.847 2.224 29.899", "Ge 1.922 5.558 29.899", "Ge -0.003 2.223 32.340", "Ge -1.928 5.557 32.340", "Ge 3.847 2.224 32.340", "Ge 1.922 5.558 32.340", "Ge 1.923 1.112 33.221", "Ge -0.002 4.446 33.221", "Ge 5.772 1.112 33.221", "Ge 3.847 4.446 33.221", "Ge 1.923 1.112 35.664", "Ge -0.002 4.446 35.665", "Ge 5.772 1.112 35.664", "Ge 3.847 4.446 35.664", "Ge -0.002 0.001 36.546", "Ge -1.927 3.335 36.546", "Ge 3.848 0.001 36.546", "Ge 1.923 3.334 36.546", "Ge -0.002 0.001 38.989", "Ge -1.926 3.334 38.990", "Ge 3.848 0.000 38.990", "Ge 1.924 3.334 38.990", "Ge -0.001 2.223 39.871", "Ge -1.926 5.557 39.871", "Ge 3.849 2.223 39.871", "Ge 1.924 5.557 39.871", "Ge -0.001 2.222 42.315", "Ge -1.926 5.557 42.315", "Ge 3.849 2.223 42.315", "Ge 1.924 5.556 42.315", "Ge 1.925 1.111 43.196", "Ge -0.001 4.445 43.196", "Ge 5.774 1.111 43.196", "Ge 3.849 4.445 43.196", "Ge 1.925 1.111 45.640", "Ge 0.000 4.445 45.640", "Ge 5.775 1.111 45.640", "Ge 3.850 4.445 45.640", "Ge 0.000 -0.001 46.521", "Ge -1.925 3.333 46.522", "Ge 3.850 -0.001 46.521", "Ge 1.925 3.334 46.522", "Ge 0.001 -0.001 48.965", "Ge -1.924 3.333 48.965", "Ge 3.850 -0.001 48.965", "Ge 1.925 3.333 48.965", "Ge 0.001 2.222 49.847", "Ge -1.924 5.556 49.847", "Ge 3.851 2.221 49.847", "Ge 1.926 5.556 49.847", "Ge 0.001 2.222 52.290", "Ge -1.924 5.556 52.290", "Ge 3.850 2.222 52.290", "Ge 1.926 5.556 52.290", "Ge 1.926 1.110 53.171", "Ge 0.001 4.444 53.171", "Ge 5.776 1.111 53.171", "Ge 3.851 4.444 53.171", "Ge 1.926 1.111 55.612", "Ge 0.001 4.445 55.612", "Ge 5.775 1.111 55.612", "Ge 3.851 4.445 55.612", "Ge 0.001 -0.001 56.497", "Ge -1.924 3.333 56.497", "Ge 3.851 -0.001 56.497", "Ge 1.926 3.333 56.497"], "doped": ["Si 0.009 -0.006 0.704", "Si -1.916 3.328 0.705", "Si 3.859 -0.006 0.705", "Si 1.934 3.328 0.704", "Si 0.009 2.217 1.483", "Si -1.916 5.550 1.483", "Si 3.859 2.217 1.483", "Si 1.934 5.551 1.483", "Si 0.009 2.216 3.839", "Si -1.916 5.550 3.839", "Si 3.859 2.216 3.839", "Si 1.934 5.550 3.839", "Si 1.934 1.105 4.623", "Si 0.010 4.439 4.622", "Si 5.784 1.105 4.623", "Si 3.859 4.439 4.622", "Si 1.934 1.105 6.977", "Si 0.009 4.439 6.977", "Si 5.784 1.105 6.977", "Si 3.859 4.439 6.977", "Si 0.009 -0.007 7.760", "Si -1.915 3.328 7.760", "Si 3.859 -0.007 7.761", "Si 1.935 3.327 7.760", "Si 0.009 -0.006 10.115", "Si -1.916 3.328 10.115", "Si 3.859 -0.006 10.116", "Si 1.934 3.328 10.115", "Si 0.009 2.216 10.897", "Si -1.916 5.550 10.899", "Si 3.859 2.216 10.899", "Si 1.934 5.550 10.899", "Si 0.009 2.216 13.252", "Si -1.916 5.550 13.254", "Si 3.859 2.217 13.253", "Si 1.934 5.550 13.254", "Si 1.934 1.105 14.036", "Si 0.009 4.438 14.036", "Si 5.785 1.105 14.036", "Si 3.859 4.439 14.038", "Si 1.933 1.106 16.391", "Si 0.009 4.438 16.391", "Si 5.784 1.106 16.390", "Si 3.858 4.439 16.393", "Si 0.009 -0.006 17.176", "Si -1.916 3.327 17.176", "Si 3.859 -0.006 17.170", "Si 1.933 3.327 17.176", "Si 0.009 -0.005 19.531", "Si -1.916 3.328 19.532", "Si 3.858 -0.006 19.523", "Si 1.932 3.328 19.532", "Si 0.008 2.217 20.318", "Si -1.914 5.552 20.310", "Si 3.858 2.214 20.310", "Si 1.932 5.552 20.310", "Si 0.008 2.218 22.676", "Si -1.912 5.553 22.664", "Si 3.858 2.213 22.664", "Si 1.932 5.553 22.665", "Si 1.934 1.105 23.458", "Si 0.010 4.442 23.457", "Si 5.782 1.105 23.458", "Si 3.860 4.439 23.431", "Si 1.931 1.107 25.817", "Si 0.007 4.440 25.817", "Si 5.782 1.107 25.817", "Si 3.859 4.440 25.777", "Si 0.006 -0.020 26.586", "Si -1.930 3.337 26.587", "Si 3.856 -0.004 26.603", "Si 1.945 3.338 26.586", "Ge 0.007 0.021 28.970", "Ge -1.886 3.314 28.970", "Ge 3.853 -0.002 29.008", "Ge 1.913 3.315 28.970", "Al 0.003 2.222 29.937", "Ge -1.949 5.540 29.863", "Ge 3.856 2.252 29.863", "Ge 1.943 5.545 29.870", "Ge 0.004 2.221 32.368", "Ge -1.918 5.558 32.316", "Ge 3.853 2.216 32.316", "Ge 1.923 5.559 32.321", "Ge 1.925 1.112 33.234", "Ge -0.002 4.445 33.236", "Ge 5.775 1.114 33.236", "Ge 3.850 4.446 33.204", "Ge 1.942 1.102 35.672", "Ge 0.002 4.460 35.673", "Ge 5.763 1.103 35.674", "Ge 3.852 4.445 35.650", "Ge -0.001 0.002 36.546", "Ge -1.928 3.336 36.548", "Ge 3.848 0.001 36.592", "Ge 1.923 3.335 36.546", "Ge 0.004 -0.003 38.989", "Ge -1.923 3.333 38.990", "Ge 3.853 -0.002 39.022", "Ge 1.930 3.333 38.988", "Ge 0.000 2.223 39.877", "Ge -1.930 5.554 39.890", "Ge 3.849 2.229 39.889", "Ge 1.930 5.554 39.888", "Ge 0.004 2.220 42.319", "Ge -1.923 5.552 42.328", "Ge 3.854 2.223 42.328", "Ge 1.933 5.552 42.328", "Ge 1.926 1.111 43.210", "Ge 0.002 4.443 43.209", "Ge 5.777 1.110 43.209", "Ge 3.852 4.444 43.220", "Ge 1.930 1.108 45.650", "Ge 0.006 4.441 45.650", "Ge 5.781 1.108 45.650", "Ge 3.855 4.442 45.658", "Ge 0.004 -0.001 46.537", "Ge -1.920 3.331 46.537", "Ge 3.854 -0.002 46.533", "Ge 1.927 3.331 46.537", "Ge 0.007 -0.003 48.977", "Ge -1.918 3.329 48.977", "Ge 3.856 -0.004 48.974", "Ge 1.931 3.329 48.977", "Ge 0.006 2.219 49.861", "Ge -1.919 5.553 49.858", "Ge 3.855 2.219 49.858", "Ge 1.930 5.553 49.858", "Ge 0.008 2.218 52.300", "Ge -1.917 5.552 52.298", "Ge 3.857 2.217 52.298", "Ge 1.932 5.552 52.299", "Ge 1.932 1.106 53.180", "Ge 0.007 4.441 53.180", "Ge 5.782 1.106 53.180", "Ge 3.857 4.440 53.179", "Ge 1.933 1.106 55.618", "Ge 0.008 4.440 55.618", "Ge 5.783 1.106 55.618", "Ge 3.858 4.440 55.617", "Ge 0.009 -0.006 56.501", "Ge -1.916 3.328 56.501", "Ge 3.858 -0.006 56.501", "Ge 1.933 3.328 56.501"]}, "run_times": ["r²SCAN relaxation in our DFT code, 21 runs (144 atoms): 101 to 355 s each on 16 vCPUs (AMD EPYC).", "search of the dopant's sites with the learned potential PET-MAD (144 atoms): 239 s on 16 vCPUs (Intel Xeon).", "r²SCAN single point in our DFT code, 20 runs (2 to 144 atoms): 4 to 409 s each on 16 vCPUs (AMD EPYC).", "r²SCAN single point in our DFT code, 9 runs (144 atoms): 250 to 369 s each on 32 vCPUs (AMD EPYC).", "HSE06 single point in our DFT code (144 atoms): 297 s on 60 vCPUs (Intel Xeon).", "HSE06 single point in our DFT code, 4 runs (144 atoms): 165 to 239 s each on 32 vCPUs (AMD EPYC).", "HSE06 single point in our DFT code, 7 runs (2 to 144 atoms): 5 to 183 s each on 16 vCPUs (AMD EPYC).", "r²SCAN band edges of a bulk crystal in our DFT code, 4 runs (2 atoms): 3 to 5 s each on 16 vCPUs (AMD EPYC).", "HSE06 band edges of a bulk crystal in our DFT code, 2 runs (2 atoms): 6 to 8 s each on 16 vCPUs (AMD EPYC)."]}